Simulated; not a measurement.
{"formula": "HoH3", "space_group": "P-3c1", "property": "Seebeck coefficient against doping and temperature", "of": {"carriers": "holes"}, "method": {"name": "Boltzmann equation at a constant relaxation time, on HSE06's bands without spin–orbit coupling, as our own script fitted them to its levels and r²SCAN's", "program": "Our DFT code and BoltzTraP2 26.3.1", "known_error": "In our tests on five undoped semimetals at 300 K, it had the wrong sign in two, and missed the measured coefficients by 8 to 79 μV/K, while it gave another, Fe₂VAl, a false gap of about 1 eV. In later tests with our DFT code on ScAs and WSi₂, whose bands overlap by over 1 eV, it had the right signs, and missed their small coefficients by up to 7 μV/K. In our tests on 16 doped crystals with gaps under 1 eV in r²SCAN, it missed 66 measured coefficients by 20 μV/K in the median, and nine in ten by under 70. Those tests were with spin–orbit coupling."}, "notes": ["BoltzTraP2 interpolated the bands from 76 k-points that symmetry leaves distinct, and misses further points near the edges by about 1 meV.", "The undoped values hang on the gap, and the coefficient above all on the assumption that electrons and holes have the same relaxation time.", "Each mass is that of one parabolic band with as many holes and the same conductivity or Seebeck coefficient. Those are of the holes alone, and count the undoped crystal's own among them.", "The values without an axis are for grains of all orientations side by side.", "While one sign of carrier conducts, the coefficient depends on how the relaxation time changes with energy, and not on its length. The second set of values has scattering in proportion to the density of states, which in doped crystals missed measurements by more, nearly always falling short, and sometimes had the wrong sign.", "The highest power factor is sought among the dopings of 10¹⁷ to 10²¹ per cm³ that give the coefficient the carriers' own sign, and leave the Fermi level within 0.5 eV of the gap.", "Doping only moves the Fermi level in the static crystal's bands, which is crude at 10²¹ per cm³. Phonon drag and polarons are left out, and whether the crystal can be so doped or so heated isn't calculated.", "The remaining notes are on the crystal's structure and ground state.", "Ho is calculated as trivalent, with its 4f electrons held in the core, so their moment and levels are left out. Its PAW file is pslibrary's, regenerated with an added f projector that was set by agreement with VASP."], "caution": "Some of these results are doubtful; see the notes after them.", "structure": {"cell": {"a": 6.264, "c": 6.54}, "sites": [["Ho", "6f", 0.3373, 0, 0.25], ["H", "2a", 0, 0, 0.25], ["H", "4d", "1/3", "2/3", 0.1877], ["H", "12g", 0.0317, 0.3526, 0.9092]], "relaxed_in": "r²SCAN", "starting_structure": "a measured one, of the deuterated compound, from the Crystallography Open Database"}, "values": {"net_doping_per_cm3": [1e+18, 1e+19, 1e+20, 1e+21], "seebeck_coefficient_microvolt_per_K": {"300 K": [330, 167, 46, null], "600 K": [79, 213, 89, null], "900 K": [36, 135, 123, null]}, "seebeck_coefficient_with_scattering_by_density_of_states_microvolt_per_K": {"300 K": [290, 130, 28, null], "600 K": [107, 178, 58, null], "900 K": [66, 128, 84, null]}, "seebeck_coefficient_by_axis_microvolt_per_K": {"a": {"300 K": [328, 167, 47, null], "600 K": [66, 211, 90, null], "900 K": [25, 127, 124, null]}, "c": {"300 K": [333, 167, 46, null], "600 K": [104, 216, 87, null], "900 K": [59, 148, 121, null]}}, "conductivity_over_relaxation_time_1e18_per_ohm_m_s": {"300 K": [0.089, 0.85, 8.2, null], "600 K": [0.41, 0.92, 8.1, null], "900 K": [1.2, 1.5, 8.0, null]}, "conductivity_over_relaxation_time_by_axis_1e18_per_ohm_m_s": {"a": {"300 K": [0.085, 0.81, 7.9, null], "600 K": [0.4, 0.89, 7.9, null], "900 K": [1.2, 1.5, 7.8, null]}, "c": {"300 K": [0.095, 0.91, 8.7, null], "600 K": [0.42, 0.98, 8.6, null], "900 K": [1.3, 1.6, 8.5, null]}}, "undoped_seebeck_coefficient_microvolt_per_K": {"300 K": 39, "600 K": 27, "900 K": 22}, "undoped_seebeck_coefficient_with_scattering_by_density_of_states_microvolt_per_K": {"300 K": 100, "600 K": 69, "900 K": 56}, "undoped_seebeck_coefficient_by_axis_microvolt_per_K": {"a": {"300 K": 19, "600 K": 13, "900 K": 11}, "c": {"300 K": 77, "600 K": 54, "900 K": 45}}, "undoped_conductivity_over_relaxation_time_1e18_per_ohm_m_s": {"300 K": 0.025, "600 K": 0.39, "900 K": 1.2}, "undoped_conductivity_over_relaxation_time_by_axis_1e18_per_ohm_m_s": {"a": {"300 K": 0.025, "600 K": 0.39, "900 K": 1.2}, "c": {"300 K": 0.026, "600 K": 0.4, "900 K": 1.2}}, "undoped_carriers_of_each_sign_per_cm3": {"300 K": 1.6e+17, "600 K": 2.6e+18, "900 K": 8.3e+18}, "fermi_level_below_the_valence_band_top_eV": {"300 K": [-0.04, 0.04, 0.23, null], "600 K": [-0.07, 0.0, 0.22, null], "900 K": [-0.07, -0.03, 0.2, null]}, "conductivity_mass_in_electron_masses": {"300 K": [0.33, 0.33, 0.34, null], "600 K": [0.34, 0.34, 0.35, null], "900 K": [0.34, 0.34, 0.35, null]}, "seebeck_mass_in_electron_masses": {"300 K": [0.33, 0.33, 0.34, null], "600 K": [0.33, 0.33, 0.34, null], "900 K": [0.34, 0.34, 0.34, null]}, "highest_power_factor_over_relaxation_time_1e10_W_per_m_K2_s": {"300 K": 2.4, "600 K": 6.8, "900 K": 12}, "doping_at_that_power_factor_per_cm3": {"300 K": 2e+19, "600 K": 5e+19, "900 K": 1e+20}, "seebeck_coefficient_at_that_power_factor_microvolt_per_K": {"300 K": 130, "600 K": 125, "900 K": 119}, "gap_of_these_bands_eV": 0.18}, "ground_state": {"method": "r²SCAN", "program": "our DFT code", "energy_above_hull_meV_per_atom": 0, "magnetic_order_without_4f_moments": "none"}, "notes_on_the_results": {"notes": ["The bands are r²SCAN's, corrected by a fit to HSE06's own levels at 60 k-points. Near the edges the fit misses a point that is left out of it by about 6 meV, on average.", "The bands have a gap of 0.18 eV, against a gap of 0.01 eV in r²SCAN. The 4f electrons of Ho are held in the core. That leaves out their moments, which would scatter the carriers, and their levels, which may lie in the gap and trap them.", "Within 0.3 eV of their top, the valence bands have maxima at Γ (one valley).", "These bands leave out spin–orbit coupling, which our DFT code can't give with the PAW files that we made to hold 4f in the core. It would change the coefficient wherever it splits or moves a band's edge. In VASP's r²SCAN, the bands have a gap of 0.02 eV with it, and a gap or overlap of under 0.05 eV without.", "If the real crystal has a gap, even HSE06 may leave it too narrow or closed, since the structure was relaxed without one, which can move the bonds that set it.", "The undoped crystal's own electrons and holes change the coefficient by 10 μV/K or more up to 10¹⁸ per cm³ at 300 K, up to 10¹⁹ at 600 K and up to 10¹⁹ at 900 K, and the second set's often at heavier doping and lower temperature too. Those values hang on the gap, and on giving electrons and holes the same relaxation time.", "A null Seebeck coefficient at one doping is where the Fermi level would lie over 0.5 eV beyond the gap, which wasn't calculated.", "The remaining notes are on the crystal's structure and ground state.", "The ground state's bands, in r²SCAN, touch or overlap only slightly, and that functional can close a real gap."]}, "run_times": {"this_property": ["Our DFT code, r²SCAN single point with band energies, 4 runs (24 atoms, 336 k-points): from 6 s (bands at 12 k-points) to 12 s (bands at 46 k-points) on 16 vCPUs (Intel Xeon), summing to 33 s.", "Gaussian-process model of a hybrid's correction to the bands, 3 runs: 1 s each on 4 vCPUs (AMD EPYC), summing to 3 s.", "Our DFT code, HSE06 single point with band energies, 2 runs (24 atoms, 48 k-points, light settings): 5.8 min (bands at 28 k-points) and 7.5 min (bands at 20 k-points) on 16 vCPUs.", "BoltzTraP2, band interpolation and Boltzmann transport (24 atoms, 3 bands, 76 irreducible k-points): 3 s on 4 vCPUs (AMD EPYC).", "BoltzTraP2, band interpolation and search for valleys (24 atoms, 3 bands, 76 irreducible k-points): 2 s on 4 vCPUs (AMD EPYC).", "Together these used 3.7 vCPU-hours."]}}